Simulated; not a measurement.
{"formula": "IrSn2", "space_group": "Fm-3m", "property": "relaxed structure and ground state", "method": {"name": "AM05", "program": "VASP 6.6.1", "in_general": "The crystal is relaxed with density functional theory in VASP, a plane-wave PAW code, using AM05, a GGA functional, with spin. DFT starts from a learned potential's guess (PET-MAD or PET-OMat) where that lies near the starting structure, and from the starting structure too where the guess goes far. A few collinear magnetic orders are tried wherever a moment survives, and the relaxation keeps the starting symmetry unless such an order lowers it. All this is at 0 K, for perfectly ordered crystals, without zero-point energy, spin–orbit coupling, a Hubbard U or long-range dispersion forces. VASP gives the energies, forces and stresses, and our own optimiser moves the atoms and the cell, with the stress corrected for the finite cutoff."}, "values": {"volume_Å3_per_atom": 21.2, "density_g_per_cm3": 11.22, "formation_energy_eV_per_atom": -0.293, "band_gap_eV": 0.0, "magnetic_order": "none"}, "structure": {"cell": {"a": 6.336}, "sites": [["Ir", "4a", 0, 0, 0], ["Sn", "8c", 0.25, 0.25, 0.25]], "relaxed_in": "AM05", "starting_structure": "a measured one from the Crystallography Open Database", "before_relaxation": {"space_group": "Fm-3m", "cell": {"a": 6.338}, "sites": [["Ir", "4a", 0, 0, 0], ["Sn", "8c", 0.25, 0.25, 0.25]]}}, "measured": ["Measured at an unlisted temperature: a = 6.338 Å (Wyckoff, Crystal Structures, volume 1, 1963; COD 9009019). The relaxed volume is 0.1% smaller."], "notes_on_the_results": {"notes": ["Relaxed IrSn₂: space group Fm-3m, 3 atoms in the primitive cell, 21.20 Å³ per atom, 11.22 g/cm³", "Neighbours: Ir has 8 Sn at 2.74 Å [cube]. Sn has 4 Ir at 2.74 Å and 6 Sn at 3.17 Å.", "Formation energy: −0.293 eV per atom, from fcc Ir (space group Fm-3m) and grey Sn (space group Fd-3m).", "Magnetism: no moments. No lower state came from starting with parallel spins.", "Band gap (AM05): none, so it is a metal. The density of states at the Fermi level, averaged over about 0.1 eV, is 0.46 per eV per atom."]}, "run_times": {"this_calculation": ["VASP, AM05 single point, 3 runs (3 atoms, light settings): from 13 s (7×7×7 k-mesh) to 20 s (7×7×7 k-mesh, spin-polarised) on 16 vCPUs (AMD EPYC), summing to 51 s.", "The learned potential PET-OMat, finite-difference Hessian to precondition DFT's relaxation, 2 runs (3 atoms): 7 s each on 4 vCPUs (Intel Xeon).", "VASP, AM05 relaxation, 2 runs (3 atoms): 37 s (7×7×7 k-mesh, 2 steps) and 58 s (12×12×12 k-mesh, 3 steps) on 16 vCPUs (AMD EPYC).", "VASP, AM05 single point with band energies (3 atoms, 9×9×9 k-mesh, bands at 72 k-points): 28 s on 16 vCPUs (Intel Xeon).", "Together these used 47 vCPU-minutes."]}}